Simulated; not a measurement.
{"material": "amorphous SiO₂/largely crystalline HfO₂ with an oxide layer of Sn", "family": "dipole layers between amorphous silica and largely crystalline hafnia", "design": {"dopant": "Sn", "codopant": null, "share": 50}, "added_cations_1e14_per_cm2": {"Sn": 7.26}, "method": "Learned potentials made this structure. NEP89 quenched the two films, and PET-MAD relaxed them, and then, with every mass set to 25 u, melted the middle of the stack at 5000 K, held it at 3200 K for 4.5 ps, cooled it to 1400 K in 9 ps and then to 100 K, and relaxed it. r²SCAN at 500 eV (PAW, Γ point, dipole correction) then relaxed it for up to 12 steps, towards 0.12 eV/Å. Atoms tagged 0 stayed where the potentials put them, and those tagged 2 moved as one body. The undoped stacks' and crystalline oxides' values were calculated beforehand in the DFT code, with the same PAW files. A threshold shift is the vacuum step of a blank, which is the same stack with a layer of HfO₂, less this stack's.", "check_against_measurements": "This method missed its check: for six elements, differences between mean shifts were 0.32 V off, where 0.25 was allowed and predicting no change gives 0.44. That supports a large change's direction, and not its size. The other quantities are unchecked. No measured shift was compared for Sn.", "limits": "There is no silicon channel, gate metal or fixed charge, and the layer was put at the interface by hand. The potentials have no explicit long-range electrostatics. PET-MAD's energies favour large dipoles more than r²SCAN's do, so it probably exaggerates differences between layers. The slab's free faces can set its gap. The melt's height is fixed by an assumed volume for each oxide, which the added thickness mostly repeats.", "note": "This is one small glass. Its step scatters from glass to glass by 0.6 to 1.2 V, depending on the layer, so only the mean of many is a prediction. A state's shares are as the DFT code divides it among the atoms, and another division would give other shares.", "zero_of_the_shifts": "The blank only adds HfO₂ to HfO₂, which should shift nothing, yet its vacuum step lies 0.26 ± 0.05 V from that of the stack with no layer, for an unknown cause. So the zero of these shifts is unsure by about that much, and those from the blank were mostly more negative than the measured ones. This layer's mean shift is negative from the blank and positive from the stack with no layer, so the calculation doesn't show which way it moves a threshold.", "threshold_shift_of_all_cells_V": {"mean": -0.005, "standard_error": 0.066, "cells": 121, "mean_from_the_stack_with_no_layer": 0.246}, "r2SCAN": {"vacuum_step_hafnia_less_silica_eV": -0.372, "slab_gap_eV": 1.931, "highest_filled_state_shares": {"Si": 0.0, "O": 0.95, "Hf": 0.05, "Sn": 0.0}, "lowest_empty_state_shares": {"Si": 0.07, "O": 0.55, "Hf": 0.0, "Sn": 0.39}, "threshold_shift_V": -1.136, "largest_force_left_eV_per_angstrom": 0.323, "dopants": {"Sn": {"effective_coordination_number": 4.83, "oxygen_bond_angstrom": 2.019, "share_of_its_oxygens_on_Si": 0.48, "share_of_its_oxygens_on_Hf": 0.42}}, "Si_O_Si_bridges": 41, "oxygens_on_one_Si": 14, "O_O_bonds": 0}, "structure_from_the_learned_potentials": {"cell_angstrom": [10.5, 10.5, 30.0], "elements": "Si O O O O O O Si O Si O O Si O Si Si O O O O O O O Si O Si Si Si O Si O O Si O Si O O O Si Si O O O O O O Si Si O O O O O O Si Si O O O O O Si Si O O O O Si O Si O Si O Hf Hf O Hf Hf Hf O O Hf Hf O O Hf Hf O Hf O O O O O O O Hf O Hf Hf O O O Hf O O O O O O Hf O O Hf O O O Hf O O O Hf O O O Hf O Hf O O O O O O O Hf Hf O Hf Hf O O O O Sn O O Sn Sn O O O Sn Sn O O O Sn O O O O O O O O Sn Sn", "tags": "000101010101000101100110101010011100000101101001111000110010110010111110122221212221221211212122211112212211221111111222222112211121212112212111111111111111111111111111", "positions_angstrom": [[4.192, 7.309, 6.56], [10.113, 2.678, 7.236], [5.676, 0.878, 5.438], [2.898, 4.309, 12.397], [7.445, 2.252, 6.944], [1.817, 6.046, 14.004], [2.158, 2.069, 6.715], [5.85, 9.83, 11.294], [2.629, 6.923, 6.332], [3.895, 9.757, 13.547], [1.363, 6.406, 8.661], [1.634, 6.333, 11.308], [7.486, 5.762, 8.894], [6.693, 7.176, 8.781], [5.198, 10.013, 6.257], [8.128, 0.363, 10.028], [8.448, 8.192, 6.694], [7.581, 5.287, 10.392], [0.226, 4.517, 12.537], [10.499, 6.681, 6.293], [5.989, 3.708, 5.57], [3.773, 3.137, 10.3], [2.16, 8.581, 10.051], [3.377, 1.341, 7.51], [0.445, 9.01, 16.644], [1.363, 6.176, 7.033], [2.87, 2.501, 16.146], [5.959, 2.256, 6.32], [4.34, 10.17, 11.907], [1.162, 3.162, 7.396], [6.44, 9.789, 7.278], [8.06, 4.153, 12.606], [2.318, 6.915, 9.966], [9.418, 1.703, 16.899], [8.837, 1.728, 7.541], [5.156, 6.067, 6.201], [8.263, 9.516, 9.097], [6.666, 4.734, 7.94], [5.213, 7.354, 9.398], [4.888, 2.033, 14.09], [4.788, 8.552, 5.654], [4.554, 0.438, 14.444], [3.948, 6.478, 10.123], [4.737, 2.256, 7.42], [9.14, 8.665, 13.118], [1.644, 3.34, 8.952], [6.424, 5.077, 6.346], [8.378, 10.084, 12.89], [5.505, 4.577, 11.766], [8.497, 0.465, 14.195], [4.61, 2.259, 12.517], [8.926, 6.031, 8.211], [8.643, 1.626, 9.148], [3.774, 10.405, 6.926], [4.214, 3.636, 11.776], [7.007, 5.14, 11.904], [4.245, 7.67, 8.158], [7.83, 5.786, 5.846], [5.5, 8.533, 10.446], [1.404, 4.589, 6.71], [4.109, 2.244, 17.237], [9.417, 4.339, 13.501], [8.938, 6.659, 6.7], [8.978, 0.225, 6.928], [2.3, 9.799, 13.185], [2.813, 1.052, 9.008], [9.567, 3.042, 14.401], [2.43, 2.34, 9.943], [1.71, 1.484, 11.144], [1.641, 5.314, 12.586], [6.929, 6.57, 12.64], [8.029, 9.513, 7.486], [9.371, 9.096, 18.928], [9.502, 1.471, 24.135], [4.254, 9.304, 23.034], [0.756, 7.865, 24.559], [6.003, 1.469, 24.136], [0.326, 2.723, 19.568], [9.502, 6.72, 24.134], [4.191, 9.531, 20.913], [2.504, 8.187, 22.742], [7.752, 9.307, 23.037], [2.504, 6.717, 24.131], [4.506, 4.267, 20.918], [0.75, 5.424, 24.501], [0.753, 4.053, 23.033], [9.288, 5.454, 20.345], [7.748, 5.427, 24.508], [2.376, 0.476, 20.38], [6.037, 9.591, 18.938], [7.754, 2.619, 24.561], [0.654, 4.312, 20.836], [6.004, 2.939, 22.746], [3.56, 10.342, 18.636], [7.755, 7.868, 24.562], [4.253, 7.865, 24.56], [7.752, 4.057, 23.036], [0.653, 1.54, 21.097], [7.605, 8.232, 19.266], [5.683, 0.343, 20.563], [7.709, 9.712, 20.872], [2.504, 2.937, 22.741], [4.251, 2.616, 24.56], [7.117, 5.58, 17.173], [7.748, 0.178, 24.51], [9.491, 0.218, 22.55], [8.651, 6.672, 18.272], [0.655, 0.579, 18.858], [0.756, 2.615, 24.559], [2.499, 0.213, 22.549], [2.349, 6.026, 20.3], [7.174, 7.709, 15.667], [2.287, 7.675, 18.896], [4.088, 3.125, 19.298], [7.64, 4.313, 20.953], [7.792, 3.769, 16.625], [4.097, 1.623, 20.781], [0.754, 9.303, 23.033], [9.502, 8.192, 22.746], [5.999, 0.216, 22.55], [0.75, 0.174, 24.503], [4.253, 4.054, 23.033], [2.5, 5.463, 22.548], [6.015, 6.997, 18.504], [5.719, 5.607, 15.823], [6.004, 6.717, 24.135], [5.997, 5.466, 22.548], [5.984, 5.616, 20.411], [0.921, 9.478, 20.934], [7.671, 6.874, 20.701], [4.254, 0.174, 24.505], [2.281, 2.338, 19.239], [6.004, 8.19, 22.746], [4.472, 8.323, 13.901], [9.491, 5.467, 22.549], [7.708, 2.665, 18.37], [9.722, 10.487, 20.441], [9.503, 2.941, 22.746], [2.504, 1.468, 24.133], [0.286, 7.677, 18.152], [4.253, 5.423, 24.504], [3.368, 6.915, 16.447], [5.937, 1.813, 19.128], [0.364, 6.7, 20.025], [1.993, 5.664, 15.927], [4.27, 6.889, 20.379], [9.24, 5.694, 14.413], [8.15, 7.256, 14.029], [5.07, 7.461, 15.585], [4.778, 9.039, 16.808], [8.905, 0.222, 11.452], [0.443, 6.195, 16.924], [5.168, 0.444, 17.425], [0.398, 0.405, 16.903], [6.356, 2.455, 14.456], [9.332, 4.029, 18.905], [1.982, 1.163, 16.019], [8.101, 2.077, 15.328], [6.949, 1.178, 16.893], [2.942, 4.819, 18.939], [1.958, 3.778, 16.464], [8.878, 1.66, 19.676], [3.686, 2.849, 14.794], [6.79, 9.659, 12.588], [6.297, 4.389, 18.68], [6.52, 0.486, 10.38], [2.311, 10.107, 11.234], [4.198, 8.312, 18.811]]}, "structure_after_r2SCAN": {"cell_angstrom": [10.5, 10.5, 30.0], "elements": "Si O O O O O O Si O Si O O Si O Si Si O O O O O O O Si O Si Si Si O Si O O Si O Si O O O Si Si O O O O O O Si Si O O O O O O Si Si O O O O O Si Si O O O O Si O Si O Si O Hf Hf O Hf Hf Hf O O Hf Hf O O Hf Hf O Hf O O O O O O O Hf O Hf Hf O O O Hf O O O O O O Hf O O Hf O O O Hf O O O Hf O O O Hf O Hf O O O O O O O Hf Hf O Hf Hf O O O O Sn O O Sn Sn O O O Sn Sn O O O Sn O O O O O O O O Sn Sn", "tags": "000101010101000101100110101010011100000101101001111000110010110010111110122221212221221211212122211112212211221111111222222112211121212112212111111111111111111111111111", "positions_angstrom": [[4.192, 7.309, 6.56], [10.113, 2.678, 7.236], [5.676, 0.878, 5.438], [2.944, 4.306, 12.522], [7.445, 2.252, 6.944], [1.906, 6.101, 14.097], [2.158, 2.069, 6.715], [5.822, 9.837, 11.287], [2.629, 6.923, 6.332], [3.851, 9.659, 13.54], [1.363, 6.406, 8.661], [1.653, 6.248, 11.352], [7.486, 5.762, 8.894], [6.693, 7.176, 8.781], [5.198, 10.013, 6.257], [8.1, 0.369, 10.03], [8.448, 8.192, 6.694], [7.572, 5.221, 10.364], [0.265, 4.518, 12.754], [10.499, 6.681, 6.293], [5.989, 3.708, 5.57], [3.715, 3.141, 10.371], [2.125, 8.536, 10.096], [3.377, 1.341, 7.51], [0.326, 8.834, 16.722], [1.363, 6.176, 7.033], [2.732, 2.424, 16.123], [5.959, 2.256, 6.32], [4.294, 10.117, 11.892], [1.162, 3.162, 7.396], [6.44, 9.789, 7.278], [8.106, 4.186, 12.619], [2.308, 6.869, 10.009], [9.353, 1.527, 16.941], [8.837, 1.728, 7.541], [5.156, 6.067, 6.201], [8.263, 9.516, 9.097], [6.666, 4.734, 7.94], [5.213, 7.354, 9.398], [4.883, 1.914, 14.111], [4.788, 8.552, 5.654], [4.54, 0.327, 14.404], [3.952, 6.471, 10.12], [4.737, 2.256, 7.42], [9.127, 8.682, 13.053], [1.644, 3.34, 8.952], [6.424, 5.077, 6.346], [8.361, 10.104, 12.895], [5.531, 4.516, 11.783], [8.513, 0.482, 14.198], [4.601, 2.214, 12.546], [8.926, 6.031, 8.211], [8.643, 1.626, 9.148], [3.774, 10.405, 6.926], [4.217, 3.611, 11.843], [7.022, 5.114, 11.892], [4.245, 7.67, 8.158], [7.83, 5.786, 5.846], [5.502, 8.54, 10.427], [1.404, 4.589, 6.71], [3.838, 2.139, 17.341], [9.381, 4.38, 13.626], [8.938, 6.659, 6.7], [8.978, 0.225, 6.928], [2.252, 9.744, 13.187], [2.813, 1.052, 9.008], [9.426, 3.132, 14.594], [2.405, 2.326, 9.956], [1.662, 1.442, 11.122], [1.681, 5.31, 12.706], [6.934, 6.589, 12.526], [8.029, 9.513, 7.486], [8.964, 8.895, 18.949], [9.038, 1.217, 24.21], [3.79, 9.05, 23.109], [0.291, 7.612, 24.634], [5.539, 1.215, 24.211], [-0.106, 2.464, 19.606], [9.038, 6.466, 24.209], [3.712, 9.321, 21.031], [2.04, 7.934, 22.817], [7.288, 9.053, 23.112], [2.039, 6.463, 24.206], [3.961, 4.123, 20.968], [0.286, 5.171, 24.576], [0.289, 3.8, 23.108], [8.959, 5.217, 20.459], [7.284, 5.173, 24.583], [1.939, 0.145, 20.432], [5.702, 9.483, 18.941], [7.29, 2.366, 24.636], [0.153, 4.0, 20.941], [5.539, 2.686, 22.821], [3.249, 10.095, 18.658], [7.29, 7.615, 24.637], [3.788, 7.612, 24.635], [7.287, 3.803, 23.11], [0.227, 1.265, 21.126], [7.2, 8.073, 19.215], [5.18, 0.078, 20.632], [7.272, 9.432, 20.93], [2.039, 2.683, 22.816], [3.787, 2.362, 24.635], [6.933, 5.419, 17.216], [7.284, -0.076, 24.585], [9.027, -0.036, 22.625], [8.376, 6.53, 18.184], [0.309, 0.228, 18.932], [0.291, 2.362, 24.634], [2.034, -0.041, 22.624], [2.076, 5.874, 20.309], [7.07, 8.237, 15.36], [1.92, 7.502, 18.92], [3.576, 2.882, 19.373], [7.218, 4.017, 20.993], [7.539, 3.571, 16.764], [3.592, 1.396, 20.822], [0.289, 9.05, 23.108], [9.038, 7.938, 22.821], [5.534, -0.037, 22.625], [0.286, -0.079, 24.578], [3.789, 3.801, 23.108], [2.035, 5.209, 22.623], [5.788, 7.116, 17.937], [5.978, 5.735, 15.522], [5.539, 6.464, 24.21], [5.533, 5.212, 22.623], [5.601, 5.321, 20.558], [0.444, 9.193, 21.012], [7.224, 6.604, 20.574], [3.789, -0.079, 24.58], [1.818, 2.075, 19.175], [5.54, 7.937, 22.821], [4.361, 8.203, 13.887], [9.026, 5.213, 22.624], [7.263, 2.571, 18.554], [9.277, 10.251, 20.509], [9.038, 2.688, 22.821], [2.039, 1.214, 24.208], [-0.08, 7.501, 18.199], [3.788, 5.17, 24.579], [3.475, 6.784, 16.623], [5.505, 1.687, 19.281], [0.039, 6.419, 20.04], [1.921, 5.693, 16.022], [4.075, 6.689, 20.036], [9.162, 5.788, 14.445], [8.062, 7.313, 13.964], [5.178, 7.55, 15.593], [4.448, 9.137, 16.617], [8.869, 0.25, 11.447], [0.291, 6.072, 16.929], [4.919, 0.355, 17.534], [0.319, 0.235, 16.949], [6.351, 2.334, 14.472], [8.935, 3.86, 18.988], [1.818, 1.1, 16.005], [8.039, 1.991, 15.456], [6.694, 1.134, 17.042], [2.438, 4.603, 18.962], [1.904, 3.772, 16.33], [8.484, 1.429, 19.684], [3.696, 2.697, 14.863], [6.766, 9.69, 12.574], [5.932, 4.366, 18.708], [6.484, 0.483, 10.345], [2.267, 10.075, 11.255], [3.81, 8.02, 18.381]]}, "run_times": ["melt and quench of 2 cells with the learned potential PET-MAD, 64 runs (168 atoms): 2,210 to 6,397 s each on 4 vCPUs (AMD EPYC, Intel Xeon).", "r²SCAN relaxation, 126 runs (168 atoms): 108 to 1,826 s each on 16 vCPUs (AMD EPYC, Intel Xeon).", "HSE06 single point, 4 runs (168 atoms): 455 to 894 s each on 16 vCPUs (AMD EPYC, Intel Xeon)."]}